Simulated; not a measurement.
{"formula": "Ti4InSbN2", "space_group": "P-6m2", "property": "Mössbauer parameters", "of": {"nucleus": "121Sb"}, "method": {"name": "r²SCAN", "program": "dft", "known_error": "In our tests its isomer shifts missed 16 measured ones by 0.5 mm/s on average, and its quadrupole couplings missed 83 measured ones of various elements, three of them Sb's, by 10% in the median."}, "notes": ["The parameters are for atoms at rest. Velocities are for the γ ray of 37.13 keV. The coupling is eQVzz, for the ground level's tabulated quadrupole moment Q of −543 mb (Stone, IAEA, INDC(NDS)-0833, 2021).", "The isomer shift is against InSb, from the density at the nucleus by a straight line that is fitted to the measured shifts of 16 sites. In our tests that line put InSb itself at +0.47 mm/s, and not at zero. How well it ranks similar crystals hasn't been tested.", "Spin–orbit coupling is left out, which can move the gradients at and beside In and Sb. In our tests it moved some heavy elements' by next to nothing, and Bi's in Bi₂Se₃ by over half."], "values": {"sites": {"Sb": {"isomer_shift_mm_per_s": 0.33, "quadrupole_coupling_mm_per_s": 8.78, "Vzz_1e21_V_per_m2": -20.0, "asymmetry": 0, "Vzz_axis": "along c"}}}, "structure": {"cell": {"a": 3.181, "c": 13.25}, "sites": [["Ti", "2g", 0, 0, 0.3361], ["Ti", "2h", "1/3", "2/3", 0.1795], ["In", "1a", 0, 0, 0], ["Sb", "1d", "1/3", "2/3", 0.5], ["N", "2i", "2/3", "1/3", 0.2563]], "relaxed_in": "r²SCAN", "starting_structure": "a calculated one from the Open Quantum Materials Database"}, "ground_state": {"method": "r²SCAN", "program": "dft", "energy_above_hull_meV_per_atom": 85, "magnetic_order": "none"}, "notes_on_the_results": {"notes": ["By Löwdin's projections, Sb's valence shell holds 1.61 s and 3.64 p electrons, of which the p orbital along the axis of Vzz holds 1.38 electrons, and the two across it 1.13 each on average. These counts move charge from anions to cations, so they compare only between sites with like neighbours, and to about 0.03 electron. In our tests such counts followed large changes of a gradient, but not always those of about 10%. In a few test crystals an s electron was worth about −19 mm/s of shift, and a p electron +1."]}, "run_times": {"this_property": ["r²SCAN single point with electric field gradients (8 atoms, 4,732 k-points): 13 s on 16 vCPUs (AMD EPYC).", "r²SCAN single point with electric field gradients (8 atoms, 2,000 k-points): 48 s on 4 vCPUs (Intel Xeon).", "r²SCAN single point (8 atoms, 1,024 k-points, spin-polarised): 4.1 min on 4 vCPUs (Intel Xeon).", "Together these used 23 vCPU-minutes."]}}